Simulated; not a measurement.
{"material": "amorphous SiO₂/largely crystalline HfO₂ with an oxide layer of 75% Yb and 25% In", "family": "dipole layers between amorphous silica and largely crystalline hafnia", "design": {"dopant": "Yb", "codopant": "In", "share": 25}, "added_cations_1e14_per_cm2": {"In": 1.81, "Yb": 5.44}, "method": "Learned potentials made this structure. NEP89 quenched the two films, and PET-MAD relaxed them, and then, with every mass set to 25 u, melted the middle of the stack at 5000 K, held it at 3200 K for 4.5 ps, cooled it to 1400 K in 9 ps and then to 100 K, and relaxed it. r²SCAN in VASP at 420 eV (PAW, Γ point, dipole correction) then relaxed it for up to 12 steps, towards 0.12 eV/Å. Atoms tagged 0 stayed where the potentials put them, and those tagged 2 moved as one body. A threshold shift is the vacuum step of a blank, which is the same stack with a layer of HfO₂, less this stack's. The learned potential is poor for open 4f shells, so it melted Lu in place of Yb, and only the DFT relaxation tells the two apart. There Yb is trivalent, with its 4f electrons held in the core, so their levels are left out of the gap. Our DFT code has no PAW file of Eu, Gd or Yb with 4f in the core, so VASP calculated these cells. The undoped ones are our DFT code's.", "check_against_measurements": "This method missed its check: for six elements, differences between mean shifts were 0.32 V off, where 0.25 was allowed and predicting no change gives 0.44. That supports a large change's direction, and not its size. The other quantities are unchecked. No measured shift was compared for In. No measured shift was compared for Yb.", "limits": "There is no silicon channel, gate metal or fixed charge, and the layer was put at the interface by hand. The potentials have no explicit long-range electrostatics. PET-MAD's energies favour large dipoles more than r²SCAN's do, so it probably exaggerates differences between layers. The slab's free faces can set its gap. The melt's height is fixed by an assumed volume for each oxide, which the added thickness mostly repeats.", "note": "This is one small glass. Its step scatters from glass to glass by 0.6 to 1.2 V, depending on the layer, so only the mean of many is a prediction. A state's shares are of its weight inside VASP's PAW spheres, and another division would give other shares.", "zero_of_the_shifts": "The blank only adds HfO₂ to HfO₂, which should shift nothing, yet its vacuum step lies 0.26 ± 0.05 V from that of the stack with no layer, for an unknown cause. So the zero of these shifts is unsure by about that much, and those from the blank were mostly more negative than the measured ones. This layer's mean shift is negative from the blank and positive from the stack with no layer, so the calculation doesn't show which way it moves a threshold.", "threshold_shift_of_all_cells_V": {"mean": -0.165, "standard_error": 0.072, "cells": 125, "mean_from_the_stack_with_no_layer": 0.103}, "r2SCAN": {"vacuum_step_hafnia_less_silica_eV": -0.206, "slab_gap_eV": 3.029, "highest_filled_state_shares": {"O": 0.85, "Si": 0.0, "Hf": 0.02, "Yb": 0.13, "In": 0.0}, "lowest_empty_state_shares": {"O": 0.41, "Si": 0.08, "Hf": 0.0, "Yb": 0.01, "In": 0.51}, "threshold_shift_V": -1.382, "largest_force_left_eV_per_angstrom": 0.572, "dopants": {"In": {"effective_coordination_number": 5.42, "oxygen_bond_angstrom": 2.166, "share_of_its_oxygens_on_Si": 0.5, "share_of_its_oxygens_on_Hf": 0.5}, "Yb": {"effective_coordination_number": 4.89, "oxygen_bond_angstrom": 2.193, "share_of_its_oxygens_on_Si": 0.36, "share_of_its_oxygens_on_Hf": 0.64}}, "Si_O_Si_bridges": 42, "oxygens_on_one_Si": 12, "O_O_bonds": 0}, "structure_from_the_learned_potentials": {"cell_angstrom": [10.5, 10.5, 29.0], "elements": "O Si O O Si O O O O O O O Si Si O O Si Si O O Si O O O O O O Si Si O Si Si O Si Si Si O Si O O O Si Si O O O O O Si Si O O Si Si O O O O O O Si O O O O Si O O O O Si O O O O Hf O O Hf O O O O O O O Hf O O O O O O Hf O O O O Hf O O O Hf Hf O O Hf Hf O O O O O O O O Hf O Hf O Hf Hf O Hf O Hf O Hf O Hf Hf O Hf O O Hf O Hf Hf O O Hf O Hf O O O O O O O Yb Yb Yb O In O Yb Yb O O Yb In O", "tags": "11101010001001110000010010011111101100010101111100010010000101001011001012222211221111222121212211221211112221111112122212222121211121212221121111111111111111111111", "positions_angstrom": [[9.85, 3.926, 9.898], [0.664, 9.061, 10.851], [8.272, 2.402, 14.602], [10.174, 3.996, 5.246], [5.516, 2.095, 11.696], [6.128, 1.006, 5.724], [5.714, 1.942, 10.114], [4.032, 7.667, 8.348], [0.287, 7.834, 7.562], [8.171, 8.088, 7.912], [5.335, 0.569, 12.164], [9.475, 1.37, 5.638], [5.433, 10.312, 6.619], [2.597, 3.316, 9.12], [0.818, 0.312, 10.564], [9.219, 2.704, 12.037], [9.619, 8.668, 8.312], [2.504, 10.096, 6.88], [2.319, 4.42, 5.625], [2.261, 8.677, 6.078], [0.765, 8.012, 6.018], [6.855, 6.926, 9.953], [1.303, 0.606, 6.507], [10.314, 9.224, 5.407], [7.897, 7.498, 12.247], [5.412, 8.695, 6.301], [7.575, 3.194, 5.548], [2.148, 5.464, 14.764], [4.354, 9.795, 12.047], [2.589, 4.293, 10.464], [7.01, 6.347, 11.484], [8.141, 1.929, 13.061], [7.833, 4.933, 11.3], [4.936, 7.294, 7.044], [2.757, 3.686, 11.977], [9.284, 4.261, 11.477], [6.409, 2.52, 7.851], [6.594, 1.3, 8.912], [6.242, 6.45, 7.491], [1.176, 2.753, 8.582], [8.523, 5.543, 8.47], [2.182, 1.132, 11.114], [10.264, 0.127, 6.291], [8.094, 1.115, 9.475], [10.24, 5.249, 12.241], [2.86, 10.477, 12.015], [4.315, 3.133, 12.152], [4.916, 8.974, 13.339], [9.132, 2.937, 5.955], [0.816, 5.0, 5.879], [6.099, 10.469, 8.101], [1.973, 8.252, 10.281], [6.217, 2.586, 6.225], [9.75, 4.507, 8.344], [1.241, 2.048, 17.203], [9.269, 3.171, 7.559], [0.504, 5.069, 7.477], [4.152, 6.164, 6.167], [0.719, 6.55, 5.314], [4.395, 9.098, 10.548], [3.755, 4.588, 6.398], [0.976, 6.508, 14.604], [2.544, 9.824, 8.472], [3.454, 4.271, 7.961], [0.312, 8.696, 12.325], [7.463, 6.754, 8.484], [3.053, 1.839, 9.907], [6.739, 2.649, 12.565], [3.888, 0.28, 6.478], [4.923, 3.544, 5.899], [3.29, 8.672, 9.408], [9.679, 10.195, 7.754], [1.386, 3.916, 19.135], [2.835, 2.491, 21.734], [0.109, 2.483, 21.928], [4.239, 7.732, 22.224], [2.867, 0.734, 23.685], [8.119, 0.735, 23.685], [0.078, 7.826, 18.387], [0.814, 6.023, 17.879], [0.103, 5.979, 21.933], [8.113, 4.234, 23.699], [3.998, 5.85, 18.118], [8.861, 4.542, 16.605], [4.06, 0.622, 19.955], [6.661, 2.72, 17.844], [9.486, 4.23, 22.224], [2.863, 4.231, 23.694], [0.428, 0.728, 23.743], [1.327, 9.43, 17.893], [2.826, 5.977, 21.736], [1.758, 2.383, 12.066], [8.076, 5.977, 21.738], [7.937, 5.967, 19.568], [8.086, 2.493, 21.738], [0.11, 9.478, 21.925], [6.925, 5.227, 14.984], [4.024, 7.804, 20.024], [1.577, 2.482, 23.316], [8.116, 7.73, 23.689], [9.275, 7.713, 20.115], [5.674, 7.737, 23.754], [5.288, 0.797, 18.122], [0.288, 4.002, 17.41], [4.193, 9.368, 17.919], [6.739, 7.905, 19.48], [4.239, 4.234, 22.223], [6.828, 2.485, 23.321], [5.355, 9.482, 21.932], [6.682, 4.22, 19.92], [5.176, 3.383, 15.505], [9.172, 4.35, 19.968], [9.433, 2.405, 18.099], [6.837, 0.596, 19.345], [8.794, 6.858, 17.868], [0.424, 7.731, 23.748], [7.658, 6.645, 16.225], [5.679, 0.734, 23.746], [9.491, 7.728, 22.221], [5.672, 4.234, 23.752], [8.04, 9.495, 19.663], [4.245, 0.735, 22.22], [2.864, 7.73, 23.691], [6.823, 5.983, 23.324], [5.36, 2.486, 21.931], [8.049, 2.588, 19.546], [5.352, 5.985, 21.937], [2.702, 9.423, 19.541], [2.833, 9.481, 21.735], [5.163, 7.497, 18.281], [0.145, 0.693, 18.319], [8.469, 7.832, 14.826], [1.576, 9.478, 23.316], [9.288, 9.587, 18.106], [8.085, 9.481, 21.736], [5.209, 4.212, 18.543], [0.422, 4.229, 23.75], [9.496, 0.73, 22.218], [6.826, 9.482, 23.318], [3.965, 4.161, 20.113], [9.258, 0.778, 20.098], [1.572, 5.978, 23.32], [1.452, 0.649, 19.787], [7.259, 3.428, 15.92], [1.702, 4.218, 15.772], [3.17, 0.544, 15.314], [8.136, 0.332, 12.965], [9.895, 8.732, 9.877], [5.997, 7.831, 16.398], [5.666, 6.047, 12.268], [4.053, 2.474, 17.959], [4.36, 9.47, 15.587], [7.235, 9.041, 13.515], [2.371, 5.818, 19.56], [3.603, 6.083, 15.071], [2.644, 2.374, 19.649], [6.52, 5.757, 17.955], [5.023, 4.992, 13.976], [3.097, 2.433, 15.983], [5.802, 0.272, 16.319], [2.626, 4.619, 13.284], [9.976, 7.058, 13.31], [10.003, 1.714, 9.399], [1.444, 7.79, 19.846]]}, "structure_after_r2SCAN": {"cell_angstrom": [10.5, 10.5, 29.0], "elements": "O Si O O Si O O O O O O O Si Si O O Si Si O O Si O O O O O O Si Si O Si Si O Si Si Si O Si O O O Si Si O O O O O Si Si O O Si Si O O O O O O Si O O O O Si O O O O Si O O O O Hf O O Hf O O O O O O O Hf O O O O O O Hf O O O O Hf O O O Hf Hf O O Hf Hf O O O O O O O O Hf O Hf O Hf Hf O Hf O Hf O Hf O Hf Hf O Hf O O Hf O Hf Hf O O Hf O Hf O O O O O O O Yb Yb Yb O In O Yb Yb O O Yb In O", "tags": "11101010001001110000010010011111101100010101111100010010000101001011001012222211221111222121212211221211112221111112122212222121211121212221121111111111111111111111", "positions_angstrom": [[9.945, 4.005, 9.869], [0.74, 9.115, 10.824], [8.856, 1.968, 14.22], [10.174, 3.996, 5.246], [5.629, 2.024, 11.766], [6.128, 1.006, 5.724], [5.79, 1.914, 10.175], [4.032, 7.667, 8.348], [0.287, 7.834, 7.562], [8.171, 8.088, 7.912], [5.382, 0.508, 12.221], [9.475, 1.37, 5.638], [5.433, 10.312, 6.619], [2.63, 3.306, 9.098], [0.872, 0.348, 10.543], [9.255, 2.501, 11.647], [9.619, 8.668, 8.312], [2.504, 10.096, 6.88], [2.319, 4.42, 5.625], [2.261, 8.677, 6.078], [0.765, 8.012, 6.018], [6.892, 6.936, 9.96], [1.303, 0.606, 6.507], [10.314, 9.224, 5.407], [7.84, 7.315, 12.336], [5.412, 8.695, 6.301], [7.575, 3.194, 5.548], [2.156, 5.486, 14.552], [4.411, 9.765, 11.916], [2.732, 4.29, 10.423], [6.981, 6.242, 11.456], [8.357, 1.578, 12.738], [7.785, 4.807, 11.175], [4.936, 7.294, 7.044], [2.952, 3.724, 11.925], [9.254, 4.181, 11.38], [6.409, 2.52, 7.851], [6.594, 1.3, 8.912], [6.242, 6.45, 7.491], [1.194, 2.746, 8.604], [8.523, 5.543, 8.47], [2.262, 1.159, 11.067], [10.264, 0.127, 6.291], [8.109, 1.093, 9.4], [10.155, 5.08, 12.308], [2.922, 10.448, 11.88], [4.449, 3.064, 12.199], [4.886, 8.73, 13.047], [9.132, 2.937, 5.955], [0.816, 5.0, 5.879], [6.099, 10.469, 8.101], [2.033, 8.254, 10.289], [6.217, 2.586, 6.225], [9.75, 4.507, 8.344], [1.645, 1.73, 16.546], [9.269, 3.171, 7.559], [0.504, 5.069, 7.477], [4.152, 6.164, 6.167], [0.719, 6.55, 5.314], [4.489, 9.194, 10.382], [3.755, 4.588, 6.398], [0.831, 6.36, 14.501], [2.544, 9.824, 8.472], [3.454, 4.271, 7.961], [0.443, 8.801, 12.324], [7.463, 6.754, 8.484], [3.123, 1.835, 9.843], [6.913, 2.436, 12.653], [3.888, 0.28, 6.478], [4.923, 3.544, 5.899], [3.31, 8.682, 9.38], [9.679, 10.195, 7.754], [1.858, 3.476, 18.515], [3.373, 2.039, 20.878], [0.648, 2.031, 21.073], [4.777, 7.281, 21.368], [3.406, 0.282, 22.829], [8.657, 0.283, 22.83], [0.562, 7.414, 17.571], [1.216, 5.568, 17.292], [0.641, 5.528, 21.078], [8.651, 3.782, 22.844], [4.416, 5.41, 17.291], [9.105, 4.167, 16.063], [4.601, 0.162, 19.121], [7.055, 2.179, 16.95], [10.024, 3.778, 21.369], [3.401, 3.78, 22.839], [0.967, 0.276, 22.888], [1.854, 9.01, 17.026], [3.365, 5.525, 20.881], [1.936, 2.411, 12.069], [8.615, 5.525, 20.883], [8.432, 5.466, 18.754], [8.624, 2.041, 20.883], [0.648, 9.026, 21.07], [7.41, 4.924, 14.226], [4.505, 7.314, 19.225], [2.115, 2.03, 22.461], [8.654, 7.279, 22.834], [9.774, 7.312, 19.299], [6.213, 7.285, 22.898], [5.758, 0.312, 17.223], [0.6, 3.595, 16.969], [4.64, 8.9, 17.206], [7.204, 7.553, 18.556], [4.777, 3.782, 21.368], [7.366, 2.034, 22.466], [5.894, 9.03, 21.077], [7.2, 3.716, 18.95], [5.422, 3.558, 15.325], [9.712, 3.901, 19.017], [9.818, 1.904, 17.307], [7.331, 0.147, 18.432], [9.283, 6.416, 17.165], [0.963, 7.279, 22.893], [8.086, 6.217, 15.606], [6.217, 0.282, 22.891], [10.029, 7.277, 21.366], [6.21, 3.782, 22.897], [8.542, 9.036, 18.838], [4.783, 0.284, 21.365], [3.402, 7.278, 22.836], [7.361, 5.531, 22.469], [5.898, 2.034, 21.076], [8.432, 2.059, 18.692], [5.891, 5.533, 21.082], [3.177, 9.0, 18.756], [3.372, 9.029, 20.88], [5.568, 7.05, 17.523], [0.6, 0.24, 17.528], [8.75, 7.8, 14.657], [2.114, 9.026, 22.461], [9.787, 9.143, 17.285], [8.624, 9.029, 20.881], [5.603, 3.75, 17.585], [0.96, 3.777, 22.895], [10.034, 0.278, 21.363], [7.364, 9.03, 22.463], [4.496, 3.694, 19.244], [9.76, 0.306, 19.266], [2.11, 5.526, 22.465], [1.938, 0.179, 18.969], [7.653, 3.156, 15.192], [1.964, 4.048, 15.344], [3.449, 0.253, 14.802], [8.186, 0.014, 12.56], [9.959, 8.732, 9.874], [6.155, 7.147, 15.416], [5.574, 5.903, 12.119], [4.473, 1.935, 17.134], [4.056, 8.845, 15.09], [7.177, 9.0, 13.76], [2.848, 5.395, 18.787], [3.439, 6.442, 14.868], [3.139, 1.905, 18.828], [6.924, 5.409, 17.211], [5.215, 5.397, 14.089], [3.33, 2.185, 15.307], [6.191, -0.501, 15.456], [2.804, 4.813, 13.099], [10.001, 7.089, 13.037], [10.0, 1.737, 9.463], [1.929, 7.408, 19.024]]}, "run_times": ["melt and quench of 2 cells with the learned potential PET-MAD, 64 runs (164 atoms): 4,088 to 6,541 s each on 4 vCPUs (AMD EPYC).", "r²SCAN relaxation in VASP, 127 runs (164 atoms): 902 to 9,894 s each on 16 vCPUs (AMD EPYC, Intel Xeon).", "HSE06 single point in VASP, 4 runs (164 atoms): 1,234 to 2,274 s each on 16 vCPUs (AMD EPYC).", "r²SCAN relaxation in VASP, with no result as it passed its time limit: 24,004 s on 16 vCPUs (AMD EPYC)."]}